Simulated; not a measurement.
{"material": "amorphous Nd₀.₇Y₀.₃O₁.₅ on 4H-SiC", "family": "amorphous insulators on GaN and silicon carbide", "design": {"channel": "4H-SiC", "host": "Nd", "guest": "Y", "share": 0.3, "nitrogen": 0}, "what": "one periodic stack of partly crystallised Nd₀.₇Y₀.₃O₁.₅ and 4H-SiC(0001), with two interfaces", "formula": "Nd25Y11C120H24O66Si120", "method": "Quenched from the melt with the learned potential PET-MAD, and partly relaxed in r²SCAN (our DFT code) with the channel's inner planes held. The barriers use this stack's line-up, HSE06 edges for the channel, and dielectric-dependent PBE0 edges for the vibrating glass. The channel is two mirrored halves, whose backs are capped with hydrogen and face each other across a gap.", "check_against_measurements": {"summary": "Barriers for holes were compared with 18 photoemission values from three groups, mostly of simple oxides on GaN. A change of insulator within one group's values was 0.63 eV off, against 1.03 eV for predicting no change, but among the metal oxides alone it was hardly better than predicting no change. Barriers for electrons failed the same check (1.6 eV off, no better than no change), and oxynitrides, the interface's own dipole and the other properties are unchecked.", "properties": {"barrier for holes": {"bar": "missed, with an error in a change of 0.63 eV, where 0.5 was allowed and predicting no change gives 1.03", "least_change_taken_as_resolved": "0.65 eV"}}, "failed": {"barrier for electrons": "an error in a change of 1.63 eV, against a bar of 0.50 and 1.60 for predicting no change"}}, "known_limit": "Against 12 measured cases on GaN and SiC, ten of this method's conduction edges were within about 0.8 eV, as often high as low. MgO's was about 3 eV too low, and that of an oxide of Al and Ti 1.5 eV too high. So a change in the barrier for electrons between insulators was no better than predicting none. Where our DFT code holds a lanthanide's 4f shell in the core, it uses pslibrary's PAW files with an added f projector. That projector was set by agreement with VASP, so a repeat in VASP isn't wholly independent.", "caveats": ["The learned potential treated Nd as La. DFT has Nd with its 4f shell in the core, so the edges leave out any 4f levels.", "By our own rule, a cell is partly crystallised if its cations' strongest Bragg peak is over half a perfect crystal's. Glassy ones have 0.15 to 0.4 of it, and some lie between.", "The hybrid's gaps of these glasses can miss those of real films by about 2 eV either way. Silica's is 9.9 eV against a measured 8.9 (Afanas'ev and Stesmans, 2000), and MgO's barriers on GaN are 2.3 eV for holes and 0.1 for electrons, against a measured 1.2 and 2.8 (Supardan and colleagues, 2019)."], "caution": "Some of these results are doubtful; see the notes after them.", "quench_ps": 13.8, "partly_crystallised": true, "strongest_bragg_peak_of_the_cations": 0.633, "barriers_ev": {"electrons": 0.164, "holes": 1.769}, "r2scan_gap_at_one_k_point_ev": 1.723, "largest_force_left_ev_angstrom": 0.083, "structure_from_learned_potential": {"lattice_angstrom": [[9.228, 5.328, 0.0], [-9.228, 5.328, 0.0], [0.0, 0.0, 46.176]], "sites_fractional": [["Si", 0.0052, 0.5019, 0.5943], ["Si", 0.1669, 0.8356, 0.5928], ["Si", 0.9975, 0.9992, 0.5961], ["Si", 0.1671, 0.333, 0.5955], ["Si", 0.3347, 0.6663, 0.5876], ["Si", 0.3336, 0.1675, 0.5966], ["Si", 0.5054, 0.5069, 0.5943], ["Si", 0.6646, 0.8366, 0.5933], ["Si", 0.4935, 0.9946, 0.5923], ["Si", 0.668, 0.3319, 0.5959], ["Si", 0.836, 0.6664, 0.5939], ["Si", 0.8314, 0.1663, 0.5938], ["C", 0.1674, 0.6687, 0.5788], ["C", 0.3317, 0.0026, 0.5796], ["C", 0.1659, 0.1657, 0.5817], ["C", 0.3336, 0.4972, 0.5798], ["C", 0.5003, 0.8334, 0.5778], ["C", 0.5014, 0.3352, 0.5819], ["C", 0.6703, 0.6707, 0.58], ["C", 0.8339, 0.001, 0.5803], ["C", 0.6637, 0.1646, 0.5803], ["C", 0.835, 0.4987, 0.5808], ["C", 0.9997, 0.8348, 0.5804], ["C", 0.0012, 0.3334, 0.5806], ["Si", 0.1665, 0.6669, 0.5382], ["Si", 0.3329, 0.0013, 0.539], ["Si", 0.1663, 0.1661, 0.5401], ["Si", 0.3332, 0.4988, 0.5387], ["Si", 0.5004, 0.8335, 0.5377], ["Si", 0.5002, 0.3333, 0.5401], ["Si", 0.6676, 0.6673, 0.5392], ["Si", 0.834, 0.0003, 0.5394], ["Si", 0.6662, 0.1668, 0.5394], ["Si", 0.8332, 0.4993, 0.5396], ["Si", 0.9997, 0.8341, 0.5393], ["Si", 0.0001, 0.333, 0.5395], ["C", 0.1667, 0.5, 0.5254], ["C", 0.3333, 0.8333, 0.5254], ["C", 0.1667, 1.0, 0.5254], ["C", 0.3333, 0.3333, 0.5254], ["C", 0.5, 0.6667, 0.5254], ["C", 0.5, 0.1667, 0.5254], ["C", 0.6667, 0.5, 0.5254], ["C", 0.8333, 0.8333, 0.5254], ["C", 0.6667, 1.0, 0.5254], ["C", 0.8333, 0.3333, 0.5254], ["C", 0.0, 0.6667, 0.5254], ["C", 0.0, 0.1667, 0.5254], ["Si", 0.1667, 0.5, 0.4844], ["Si", 0.3333, 0.8333, 0.4844], ["Si", 0.1667, 1.0, 0.4844], ["Si", 0.3333, 0.3333, 0.4844], ["Si", 0.5, 0.6667, 0.4844], ["Si", 0.5, 0.1667, 0.4844], ["Si", 0.6667, 0.5, 0.4844], ["Si", 0.8333, 0.8333, 0.4844], ["Si", 0.6667, 1.0, 0.4844], ["Si", 0.8333, 0.3333, 0.4844], ["Si", 0.0, 0.6667, 0.4844], ["Si", 0.0, 0.1667, 0.4844], ["C", 0.1667, 0.6667, 0.4708], ["C", 0.3333, 0.0, 0.4708], ["C", 0.1667, 0.1667, 0.4708], ["C", 0.3333, 0.5, 0.4708], ["C", 0.5, 0.8333, 0.4708], ["C", 0.5, 0.3333, 0.4708], ["C", 0.6667, 0.6667, 0.4708], ["C", 0.8333, 0.0, 0.4708], ["C", 0.6667, 0.1667, 0.4708], ["C", 0.8333, 0.5, 0.4708], ["C", 0.0, 0.8333, 0.4708], ["C", 0.0, 0.3333, 0.4708], ["Si", 0.1667, 0.6667, 0.4299], ["Si", 0.3333, 0.0, 0.4299], ["Si", 0.1667, 0.1667, 0.4299], ["Si", 0.3333, 0.5, 0.4299], ["Si", 0.5, 0.8333, 0.4299], ["Si", 0.5, 0.3333, 0.4299], ["Si", 0.6667, 0.6667, 0.4299], ["Si", 0.8333, 0.0, 0.4299], ["Si", 0.6667, 0.1667, 0.4299], ["Si", 0.8333, 0.5, 0.4299], ["Si", 0.0, 0.8333, 0.4299], ["Si", 0.0, 0.3333, 0.4299], ["C", 1.0, 0.5, 0.4164], ["C", 0.1667, 0.8333, 0.4164], ["C", 0.0, 0.0, 0.4164], ["C", 0.1667, 0.3333, 0.4164], ["C", 0.3333, 0.6667, 0.4164], ["C", 0.3333, 0.1667, 0.4164], ["C", 0.5, 0.5, 0.4164], ["C", 0.6667, 0.8333, 0.4164], ["C", 0.5, 1.0, 0.4164], ["C", 0.6667, 0.3333, 0.4164], ["C", 0.8333, 0.6667, 0.4164], ["C", 0.8333, 0.1667, 0.4164], ["Si", 1.0, 0.5, 0.3754], ["Si", 0.1667, 0.8333, 0.3754], ["Si", 0.0, 0.0, 0.3754], ["Si", 0.1667, 0.3333, 0.3754], ["Si", 0.3333, 0.6667, 0.3754], ["Si", 0.3333, 0.1667, 0.3754], ["Si", 0.5, 0.5, 0.3754], ["Si", 0.6667, 0.8333, 0.3754], ["Si", 0.5, 1.0, 0.3754], ["Si", 0.6667, 0.3333, 0.3754], ["Si", 0.8333, 0.6667, 0.3754], ["Si", 0.8333, 0.1667, 0.3754], ["C", 0.1667, 0.6667, 0.3617], ["C", 0.3333, 0.0, 0.3617], ["C", 0.1667, 0.1667, 0.3617], ["C", 0.3333, 0.5, 0.3617], ["C", 0.5, 0.8333, 0.3617], ["C", 0.5, 0.3333, 0.3617], ["C", 0.6667, 0.6667, 0.3617], ["C", 0.8333, 0.0, 0.3617], ["C", 0.6667, 0.1667, 0.3617], ["C", 0.8333, 0.5, 0.3617], ["C", 0.0, 0.8333, 0.3617], ["C", 0.0, 0.3333, 0.3617], ["H", 0.1667, 0.6667, 0.3385], ["H", 0.3333, 0.0, 0.3385], ["H", 0.1667, 0.1667, 0.3385], ["H", 0.3333, 0.5, 0.3385], ["H", 0.5, 0.8333, 0.3385], ["H", 0.5, 0.3333, 0.3385], ["H", 0.6667, 0.6667, 0.3385], ["H", 0.8333, 0.0, 0.3385], ["H", 0.6667, 0.1667, 0.3385], ["H", 0.8333, 0.5, 0.3385], ["H", 0.0, 0.8333, 0.3385], ["H", 0.0, 0.3333, 0.3385], ["Si", 0.0006, 0.5032, 0.9997], ["Si", 0.1686, 0.8355, 0.9995], ["Si", 0.0044, 0.0029, 0.9984], ["Si", 0.1695, 0.3383, 1.0], ["Si", 0.3382, 0.67, 0.9985], ["Si", 0.3378, 0.1746, 0.9996], ["Si", 0.507, 0.5049, 0.0002], ["Si", 0.6714, 0.8369, 0.9988], ["Si", 0.5014, 0.0045, 0.9992], ["Si", 0.6652, 0.337, 1.0], ["Si", 0.8357, 0.6696, 0.0026], ["Si", 0.8336, 0.171, 0.9987], ["C", 0.1698, 0.6691, 0.0129], ["C", 0.334, 0.0035, 0.0132], ["C", 0.1676, 0.1697, 0.0133], ["C", 0.3372, 0.5039, 0.0133], ["C", 0.5035, 0.8366, 0.0128], ["C", 0.5018, 0.3377, 0.0146], ["C", 0.6701, 0.672, 0.0143], ["C", 0.8373, 0.0043, 0.0123], ["C", 0.6682, 0.1701, 0.0134], ["C", 0.8348, 0.5023, 0.0142], ["C", 0.0038, 0.8378, 0.0137], ["C", 0.001, 0.3363, 0.0133], ["Si", 0.1676, 0.6671, 0.054], ["Si", 0.3335, 0.0006, 0.054], ["Si", 0.1665, 0.167, 0.0541], ["Si", 0.334, 0.5008, 0.0542], ["Si", 0.5006, 0.8337, 0.0538], ["Si", 0.5, 0.3337, 0.0547], ["Si", 0.6673, 0.6676, 0.0548], ["Si", 0.834, 0.0009, 0.0537], ["Si", 0.6669, 0.167, 0.0541], ["Si", 0.8335, 0.5004, 0.0548], ["Si", 0.0004, 0.8341, 0.0546], ["Si", 0.9999, 0.3336, 0.0542], ["C", 0.1667, 0.5, 0.068], ["C", 0.3333, 0.8333, 0.068], ["C", 0.1667, 1.0, 0.068], ["C", 0.3333, 0.3333, 0.068], ["C", 0.5, 0.6667, 0.068], ["C", 0.5, 0.1667, 0.068], ["C", 0.6667, 0.5, 0.068], ["C", 0.8333, 0.8333, 0.068], ["C", 0.6667, 1.0, 0.068], ["C", 0.8333, 0.3333, 0.068], ["C", 0.0, 0.6667, 0.068], ["C", 0.0, 0.1667, 0.068], ["Si", 0.1667, 0.5, 0.1091], ["Si", 0.3333, 0.8333, 0.1091], ["Si", 0.1667, 1.0, 0.1091], ["Si", 0.3333, 0.3333, 0.1091], ["Si", 0.5, 0.6667, 0.1091], ["Si", 0.5, 0.1667, 0.1091], ["Si", 0.6667, 0.5, 0.1091], ["Si", 0.8333, 0.8333, 0.1091], ["Si", 0.6667, 1.0, 0.1091], ["Si", 0.8333, 0.3333, 0.1091], ["Si", 0.0, 0.6667, 0.1091], ["Si", 0.0, 0.1667, 0.1091], ["C", 0.1667, 0.6667, 0.1227], ["C", 0.3333, 0.0, 0.1227], ["C", 0.1667, 0.1667, 0.1227], ["C", 0.3333, 0.5, 0.1227], ["C", 0.5, 0.8333, 0.1227], ["C", 0.5, 0.3333, 0.1227], ["C", 0.6667, 0.6667, 0.1227], ["C", 0.8333, 0.0, 0.1227], ["C", 0.6667, 0.1667, 0.1227], ["C", 0.8333, 0.5, 0.1227], ["C", 0.0, 0.8333, 0.1227], ["C", 0.0, 0.3333, 0.1227], ["Si", 0.1667, 0.6667, 0.1636], ["Si", 0.3333, 0.0, 0.1636], ["Si", 0.1667, 0.1667, 0.1636], ["Si", 0.3333, 0.5, 0.1636], ["Si", 0.5, 0.8333, 0.1636], ["Si", 0.5, 0.3333, 0.1636], ["Si", 0.6667, 0.6667, 0.1636], ["Si", 0.8333, 0.0, 0.1636], ["Si", 0.6667, 0.1667, 0.1636], ["Si", 0.8333, 0.5, 0.1636], ["Si", 0.0, 0.8333, 0.1636], ["Si", 0.0, 0.3333, 0.1636], ["C", 1.0, 0.5, 0.1771], ["C", 0.1667, 0.8333, 0.1771], ["C", 0.0, 0.0, 0.1771], ["C", 0.1667, 0.3333, 0.1771], ["C", 0.3333, 0.6667, 0.1771], ["C", 0.3333, 0.1667, 0.1771], ["C", 0.5, 0.5, 0.1771], ["C", 0.6667, 0.8333, 0.1771], ["C", 0.5, 1.0, 0.1771], ["C", 0.6667, 0.3333, 0.1771], ["C", 0.8333, 0.6667, 0.1771], ["C", 0.8333, 0.1667, 0.1771], ["Si", 1.0, 0.5, 0.2181], ["Si", 0.1667, 0.8333, 0.2181], ["Si", 0.0, 0.0, 0.2181], ["Si", 0.1667, 0.3333, 0.2181], ["Si", 0.3333, 0.6667, 0.2181], ["Si", 0.3333, 0.1667, 0.2181], ["Si", 0.5, 0.5, 0.2181], ["Si", 0.6667, 0.8333, 0.2181], ["Si", 0.5, 1.0, 0.2181], ["Si", 0.6667, 0.3333, 0.2181], ["Si", 0.8333, 0.6667, 0.2181], ["Si", 0.8333, 0.1667, 0.2181], ["C", 0.1667, 0.6667, 0.2318], ["C", 0.3333, 0.0, 0.2318], ["C", 0.1667, 0.1667, 0.2318], ["C", 0.3333, 0.5, 0.2318], ["C", 0.5, 0.8333, 0.2318], ["C", 0.5, 0.3333, 0.2318], ["C", 0.6667, 0.6667, 0.2318], ["C", 0.8333, 0.0, 0.2318], ["C", 0.6667, 0.1667, 0.2318], ["C", 0.8333, 0.5, 0.2318], ["C", 0.0, 0.8333, 0.2318], ["C", 0.0, 0.3333, 0.2318], ["H", 0.1667, 0.6667, 0.2549], ["H", 0.3333, 0.0, 0.2549], ["H", 0.1667, 0.1667, 0.2549], ["H", 0.3333, 0.5, 0.2549], ["H", 0.5, 0.8333, 0.2549], ["H", 0.5, 0.3333, 0.2549], ["H", 0.6667, 0.6667, 0.2549], ["H", 0.8333, 0.0, 0.2549], ["H", 0.6667, 0.1667, 0.2549], ["H", 0.8333, 0.5, 0.2549], ["H", 0.0, 0.8333, 0.2549], ["H", 0.0, 0.3333, 0.2549], ["Nd", 0.1861, 0.6441, 0.7976], ["O", 0.8402, 0.6648, 0.6294], ["O", 0.1275, 0.6464, 0.877], ["Y", 0.712, 0.3282, 0.8043], ["O", 0.6129, 0.7365, 0.8044], ["O", 0.3224, 0.5646, 0.6848], ["Y", 0.941, 0.6654, 0.8668], ["Nd", 0.2947, 0.7209, 0.652], ["O", 0.288, 0.1024, 0.8398], ["Nd", 0.164, 0.9647, 0.6658], ["O", 0.8443, 0.8042, 0.8484], ["O", 0.6105, 0.2176, 0.7061], ["O", 0.5254, 0.519, 0.9655], ["O", 0.6546, 0.2283, 0.8986], ["O", 0.7372, 0.1575, 0.8244], ["O", 0.3924, 0.9267, 0.683], ["O", 0.646, 0.5193, 0.6833], ["O", 0.7459, 0.478, 0.8451], ["O", 0.9323, 0.8355, 0.6963], ["O", 0.9418, 0.4414, 0.7954], ["Nd", 0.5759, 0.7155, 0.8591], ["O", 0.9598, 0.352, 0.6855], ["O", 0.676, 0.3257, 0.6313], ["O", 0.3415, 0.669, 0.963], ["O", 0.6809, 0.6358, 0.7488], ["Nd", 0.789, 0.8813, 0.7331], ["Y", 0.9873, 0.1877, 0.661], ["Nd", 0.7898, 0.1501, 0.8731], ["O", 0.3684, 0.9023, 0.7914], ["Nd", 0.1521, 0.6561, 0.9283], ["O", 0.2227, 0.9839, 0.7355], ["Y", 0.0057, 0.1734, 0.9342], ["O", 0.4993, 0.0049, 0.9643], ["O", 0.9599, 0.831, 0.7674], ["Nd", 0.8212, 0.2386, 0.7302], ["O", 0.3305, 0.9004, 0.9117], ["Nd", 0.5956, 0.4011, 0.8852], ["O", 0.8643, 0.0061, 0.9024], ["Nd", 0.8154, 0.7492, 0.9325], ["O", 0.0411, 0.8569, 0.902], ["O", 0.1868, 0.1796, 0.7865], ["Nd", 0.1967, 0.472, 0.867], ["O", 0.1742, 0.3376, 0.6309], ["Nd", 0.5309, 0.8768, 0.9302], ["O", 0.198, 0.6944, 0.7463], ["Nd", 0.3346, 0.8833, 0.8618], ["Nd", 0.1858, 0.1901, 0.7349], ["O", 0.6655, 0.3457, 0.9655], ["O", 0.8369, 0.1795, 0.9631], ["O", 0.1658, 0.176, 0.6843], ["O", 0.3519, 0.7011, 0.8405], ["Nd", 0.4564, 0.5802, 0.763], ["Nd", 0.6107, 0.9588, 0.7935], ["Y", 0.6339, 0.4282, 0.7254], ["Nd", 0.3838, 0.3874, 0.6666], ["O", 0.8317, 0.5468, 0.9093], ["O", 0.5682, 0.9182, 0.8763], ["Nd", 0.87, 0.5015, 0.6646], ["Nd", 0.1886, 0.9656, 0.7935], ["O", 0.9919, 0.5037, 0.9646], ["O", 0.3416, 0.1876, 0.9648], ["O", 0.3298, 0.5998, 0.9071], ["O", 0.3315, 0.1645, 0.6321], ["O", 0.8714, 0.4994, 0.7255], ["O", 0.9828, 0.3352, 0.9062], ["O", 0.6801, 0.8348, 0.9634], ["Y", 0.2321, 0.0189, 0.9341], ["O", 0.8272, 0.1643, 0.629], ["O", 0.1725, 0.3446, 0.9645], ["O", 0.4062, 0.3837, 0.7292], ["O", 0.2107, 0.2087, 0.9107], ["O", 0.633, 0.1733, 0.7668], ["O", 0.031, 0.5198, 0.6289], ["Y", 0.81, 0.3499, 0.9344], ["O", 0.1673, 0.8301, 0.6278], ["Y", 0.3581, 0.3249, 0.8187], ["O", 0.8416, 0.0645, 0.7656], ["Nd", 0.4219, 0.958, 0.7323], ["O", 0.0762, 0.7621, 0.8248], ["O", 0.4701, 0.9639, 0.6266], ["Nd", 0.7328, 0.7478, 0.6603], ["O", 0.611, 0.6182, 0.9046], ["O", 0.011, 0.9978, 0.9627], ["O", 0.6483, 0.8427, 0.628], ["Nd", 0.6199, 0.1078, 0.6617], ["Nd", 0.0538, 0.0314, 0.8683], ["O", 0.4197, 0.4518, 0.8586], ["Y", 0.1412, 0.5224, 0.7125], ["O", 0.5611, 0.4202, 0.7941], ["Nd", 0.0094, 0.2562, 0.7966], ["O", 0.7894, 0.043, 0.6941], ["O", 0.5125, 0.5315, 0.629], ["O", 0.1015, 0.6837, 0.6856], ["O", 0.9891, 0.9942, 0.6321], ["O", 0.158, 0.8318, 0.9642], ["Nd", 0.7912, 0.6789, 0.8015], ["O", 0.5483, 0.8242, 0.7472], ["Y", 0.3593, 0.452, 0.9351], ["Y", 0.023, 0.7412, 0.7287], ["O", 0.0378, 0.2251, 0.8471], ["O", 0.0833, 0.3428, 0.7435], ["O", 0.2596, 0.4619, 0.8023]]}, "structure_after_r2scan": {"lattice_angstrom": [[9.228, 5.328, 0.0], [-9.228, 5.328, 0.0], [0.0, 0.0, 46.176]], "sites_fractional": [["Si", 0.0035, 0.4992, 0.5948], ["Si", 0.166, 0.8366, 0.5932], ["Si", 0.9967, 0.9969, 0.5961], ["Si", 0.1638, 0.3292, 0.5959], ["Si", 0.3342, 0.6644, 0.5836], ["Si", 0.3326, 0.1666, 0.5973], ["Si", 0.5055, 0.505, 0.5949], ["Si", 0.6651, 0.8336, 0.5939], ["Si", 0.4914, 0.9919, 0.5928], ["Si", 0.6669, 0.3284, 0.5964], ["Si", 0.8353, 0.6635, 0.5941], ["Si", 0.8289, 0.1628, 0.5942], ["C", 0.1674, 0.6678, 0.5796], ["C", 0.3314, 0.002, 0.5799], ["C", 0.1653, 0.1642, 0.5819], ["C", 0.3324, 0.4955, 0.5805], ["C", 0.5004, 0.8315, 0.5781], ["C", 0.501, 0.3337, 0.5825], ["C", 0.6696, 0.6681, 0.5803], ["C", 0.8328, 0.9988, 0.5806], ["C", 0.6619, 0.1615, 0.5806], ["C", 0.8341, 0.4962, 0.5811], ["C", 0.9984, 0.8325, 0.5804], ["C", 0.9992, 0.3312, 0.581], ["Si", 0.166, 0.6671, 0.538], ["Si", 0.3329, 0.0018, 0.5394], ["Si", 0.1658, 0.1654, 0.5403], ["Si", 0.333, 0.4978, 0.5384], ["Si", 0.5012, 0.834, 0.5375], ["Si", 0.5005, 0.3331, 0.5405], ["Si", 0.668, 0.667, 0.5395], ["Si", 0.834, 0.9997, 0.5397], ["Si", 0.6656, 0.1663, 0.5396], ["Si", 0.8326, 0.4983, 0.5399], ["Si", 0.9995, 0.8341, 0.5395], ["Si", 0.9991, 0.332, 0.5398], ["C", 0.1667, 0.5, 0.5254], ["C", 0.3333, 0.8333, 0.5254], ["C", 0.1667, 1.0, 0.5254], ["C", 0.3333, 0.3333, 0.5254], ["C", 0.5, 0.6667, 0.5254], ["C", 0.5, 0.1667, 0.5254], ["C", 0.6667, 0.5, 0.5254], ["C", 0.8333, 0.8333, 0.5254], ["C", 0.6667, 1.0, 0.5254], ["C", 0.8333, 0.3333, 0.5254], ["C", 0.0, 0.6667, 0.5254], ["C", 0.0, 0.1667, 0.5254], ["Si", 0.1667, 0.5, 0.4844], ["Si", 0.3333, 0.8333, 0.4844], ["Si", 0.1667, 1.0, 0.4844], ["Si", 0.3333, 0.3333, 0.4844], ["Si", 0.5, 0.6667, 0.4844], ["Si", 0.5, 0.1667, 0.4844], ["Si", 0.6667, 0.5, 0.4844], ["Si", 0.8333, 0.8333, 0.4844], ["Si", 0.6667, 1.0, 0.4844], ["Si", 0.8333, 0.3333, 0.4844], ["Si", 0.0, 0.6667, 0.4844], ["Si", 0.0, 0.1667, 0.4844], ["C", 0.1667, 0.6667, 0.4708], ["C", 0.3333, 0.0, 0.4708], ["C", 0.1667, 0.1667, 0.4708], ["C", 0.3333, 0.5, 0.4708], ["C", 0.5, 0.8333, 0.4708], ["C", 0.5, 0.3333, 0.4708], ["C", 0.6667, 0.6667, 0.4708], ["C", 0.8333, 0.0, 0.4708], ["C", 0.6667, 0.1667, 0.4708], ["C", 0.8333, 0.5, 0.4708], ["C", 0.0, 0.8333, 0.4708], ["C", 0.0, 0.3333, 0.4708], ["Si", 0.1667, 0.6667, 0.4299], ["Si", 0.3333, 0.0, 0.4299], ["Si", 0.1667, 0.1667, 0.4299], ["Si", 0.3333, 0.5, 0.4299], ["Si", 0.5, 0.8333, 0.4299], ["Si", 0.5, 0.3333, 0.4299], ["Si", 0.6667, 0.6667, 0.4299], ["Si", 0.8333, 0.0, 0.4299], ["Si", 0.6667, 0.1667, 0.4299], ["Si", 0.8333, 0.5, 0.4299], ["Si", 0.0, 0.8333, 0.4299], ["Si", 0.0, 0.3333, 0.4299], ["C", 1.0, 0.5, 0.4164], ["C", 0.1667, 0.8333, 0.4164], ["C", 0.0, 0.0, 0.4164], ["C", 0.1667, 0.3333, 0.4164], ["C", 0.3333, 0.6667, 0.4164], ["C", 0.3333, 0.1667, 0.4164], ["C", 0.5, 0.5, 0.4164], ["C", 0.6667, 0.8333, 0.4164], ["C", 0.5, 1.0, 0.4164], ["C", 0.6667, 0.3333, 0.4164], ["C", 0.8333, 0.6667, 0.4164], ["C", 0.8333, 0.1667, 0.4164], ["Si", 1.0, 0.5, 0.3754], ["Si", 0.1667, 0.8333, 0.3754], ["Si", 0.0, 0.0, 0.3754], ["Si", 0.1667, 0.3333, 0.3754], ["Si", 0.3333, 0.6667, 0.3754], ["Si", 0.3333, 0.1667, 0.3754], ["Si", 0.5, 0.5, 0.3754], ["Si", 0.6667, 0.8333, 0.3754], ["Si", 0.5, 1.0, 0.3754], ["Si", 0.6667, 0.3333, 0.3754], ["Si", 0.8333, 0.6667, 0.3754], ["Si", 0.8333, 0.1667, 0.3754], ["C", 0.1667, 0.6667, 0.3617], ["C", 0.3333, 0.0, 0.3617], ["C", 0.1667, 0.1667, 0.3617], ["C", 0.3333, 0.5, 0.3617], ["C", 0.5, 0.8333, 0.3617], ["C", 0.5, 0.3333, 0.3617], ["C", 0.6667, 0.6667, 0.3617], ["C", 0.8333, 0.0, 0.3617], ["C", 0.6667, 0.1667, 0.3617], ["C", 0.8333, 0.5, 0.3617], ["C", 0.0, 0.8333, 0.3617], ["C", 0.0, 0.3333, 0.3617], ["H", 0.1667, 0.6667, 0.3385], ["H", 0.3333, 0.0, 0.3385], ["H", 0.1667, 0.1667, 0.3385], ["H", 0.3333, 0.5, 0.3385], ["H", 0.5, 0.8333, 0.3385], ["H", 0.5, 0.3333, 0.3385], ["H", 0.6667, 0.6667, 0.3385], ["H", 0.8333, 0.0, 0.3385], ["H", 0.6667, 0.1667, 0.3385], ["H", 0.8333, 0.5, 0.3385], ["H", 0.0, 0.8333, 0.3385], ["H", 0.0, 0.3333, 0.3385], ["Si", 0.9989, 0.5001, 0.9994], ["Si", 0.1661, 0.8309, 0.9989], ["Si", 0.0008, 0.0006, 0.9981], ["Si", 0.166, 0.3351, 0.9996], ["Si", 0.3357, 0.6698, 0.9986], ["Si", 0.3346, 0.1714, 0.9986], ["Si", 0.5019, 0.501, 0.9996], ["Si", 0.6701, 0.8361, 0.9979], ["Si", 0.5011, 0.0018, 0.9979], ["Si", 0.6613, 0.3332, 0.9997], ["Si", 0.8331, 0.6658, 0.0084], ["Si", 0.8313, 0.1695, 0.9985], ["C", 0.1667, 0.6664, 0.0129], ["C", 0.3323, 0.0008, 0.012], ["C", 0.1655, 0.1668, 0.0127], ["C", 0.3342, 0.502, 0.0128], ["C", 0.5029, 0.835, 0.0125], ["C", 0.4986, 0.3347, 0.014], ["C", 0.6673, 0.6691, 0.0136], ["C", 0.8349, 0.0024, 0.0119], ["C", 0.6658, 0.168, 0.013], ["C", 0.8325, 0.4987, 0.0141], ["C", 0.001, 0.8347, 0.0132], ["C", 0.9991, 0.3343, 0.0131], ["Si", 0.1674, 0.6665, 0.054], ["Si", 0.3337, 0.0001, 0.0535], ["Si", 0.1662, 0.1668, 0.0538], ["Si", 0.333, 0.4999, 0.0539], ["Si", 0.5008, 0.8341, 0.0536], ["Si", 0.4988, 0.3326, 0.0543], ["Si", 0.6658, 0.667, 0.0552], ["Si", 0.8336, 0.0011, 0.0535], ["Si", 0.6659, 0.1662, 0.0538], ["Si", 0.8331, 0.4988, 0.0554], ["Si", 0.001, 0.8345, 0.0551], ["Si", 1.0, 0.3334, 0.054], ["C", 0.1667, 0.5, 0.068], ["C", 0.3333, 0.8333, 0.068], ["C", 0.1667, 1.0, 0.068], ["C", 0.3333, 0.3333, 0.068], ["C", 0.5, 0.6667, 0.068], ["C", 0.5, 0.1667, 0.068], ["C", 0.6667, 0.5, 0.068], ["C", 0.8333, 0.8333, 0.068], ["C", 0.6667, 1.0, 0.068], ["C", 0.8333, 0.3333, 0.068], ["C", 0.0, 0.6667, 0.068], ["C", 0.0, 0.1667, 0.068], ["Si", 0.1667, 0.5, 0.1091], ["Si", 0.3333, 0.8333, 0.1091], ["Si", 0.1667, 1.0, 0.1091], ["Si", 0.3333, 0.3333, 0.1091], ["Si", 0.5, 0.6667, 0.1091], ["Si", 0.5, 0.1667, 0.1091], ["Si", 0.6667, 0.5, 0.1091], ["Si", 0.8333, 0.8333, 0.1091], ["Si", 0.6667, 1.0, 0.1091], ["Si", 0.8333, 0.3333, 0.1091], ["Si", 0.0, 0.6667, 0.1091], ["Si", 0.0, 0.1667, 0.1091], ["C", 0.1667, 0.6667, 0.1227], ["C", 0.3333, 0.0, 0.1227], ["C", 0.1667, 0.1667, 0.1227], ["C", 0.3333, 0.5, 0.1227], ["C", 0.5, 0.8333, 0.1227], ["C", 0.5, 0.3333, 0.1227], ["C", 0.6667, 0.6667, 0.1227], ["C", 0.8333, 0.0, 0.1227], ["C", 0.6667, 0.1667, 0.1227], ["C", 0.8333, 0.5, 0.1227], ["C", 0.0, 0.8333, 0.1227], ["C", 0.0, 0.3333, 0.1227], ["Si", 0.1667, 0.6667, 0.1636], ["Si", 0.3333, 0.0, 0.1636], ["Si", 0.1667, 0.1667, 0.1636], ["Si", 0.3333, 0.5, 0.1636], ["Si", 0.5, 0.8333, 0.1636], ["Si", 0.5, 0.3333, 0.1636], ["Si", 0.6667, 0.6667, 0.1636], ["Si", 0.8333, 0.0, 0.1636], ["Si", 0.6667, 0.1667, 0.1636], ["Si", 0.8333, 0.5, 0.1636], ["Si", 0.0, 0.8333, 0.1636], ["Si", 0.0, 0.3333, 0.1636], ["C", 1.0, 0.5, 0.1771], ["C", 0.1667, 0.8333, 0.1771], ["C", 0.0, 0.0, 0.1771], ["C", 0.1667, 0.3333, 0.1771], ["C", 0.3333, 0.6667, 0.1771], ["C", 0.3333, 0.1667, 0.1771], ["C", 0.5, 0.5, 0.1771], ["C", 0.6667, 0.8333, 0.1771], ["C", 0.5, 1.0, 0.1771], ["C", 0.6667, 0.3333, 0.1771], ["C", 0.8333, 0.6667, 0.1771], ["C", 0.8333, 0.1667, 0.1771], ["Si", 1.0, 0.5, 0.2181], ["Si", 0.1667, 0.8333, 0.2181], ["Si", 0.0, 0.0, 0.2181], ["Si", 0.1667, 0.3333, 0.2181], ["Si", 0.3333, 0.6667, 0.2181], ["Si", 0.3333, 0.1667, 0.2181], ["Si", 0.5, 0.5, 0.2181], ["Si", 0.6667, 0.8333, 0.2181], ["Si", 0.5, 1.0, 0.2181], ["Si", 0.6667, 0.3333, 0.2181], ["Si", 0.8333, 0.6667, 0.2181], ["Si", 0.8333, 0.1667, 0.2181], ["C", 0.1667, 0.6667, 0.2318], ["C", 0.3333, 0.0, 0.2318], ["C", 0.1667, 0.1667, 0.2318], ["C", 0.3333, 0.5, 0.2318], ["C", 0.5, 0.8333, 0.2318], ["C", 0.5, 0.3333, 0.2318], ["C", 0.6667, 0.6667, 0.2318], ["C", 0.8333, 0.0, 0.2318], ["C", 0.6667, 0.1667, 0.2318], ["C", 0.8333, 0.5, 0.2318], ["C", 0.0, 0.8333, 0.2318], ["C", 0.0, 0.3333, 0.2318], ["H", 0.1667, 0.6667, 0.2549], ["H", 0.3333, 0.0, 0.2549], ["H", 0.1667, 0.1667, 0.2549], ["H", 0.3333, 0.5, 0.2549], ["H", 0.5, 0.8333, 0.2549], ["H", 0.5, 0.3333, 0.2549], ["H", 0.6667, 0.6667, 0.2549], ["H", 0.8333, 0.0, 0.2549], ["H", 0.6667, 0.1667, 0.2549], ["H", 0.8333, 0.5, 0.2549], ["H", 0.0, 0.8333, 0.2549], ["H", 0.0, 0.3333, 0.2549], ["Nd", 0.1864, 0.6336, 0.7969], ["O", 0.8387, 0.6584, 0.6297], ["O", 0.1192, 0.6279, 0.879], ["Y", 0.7173, 0.3213, 0.803], ["O", 0.6016, 0.7325, 0.8032], ["O", 0.3046, 0.5546, 0.6828], ["Y", 0.9469, 0.6667, 0.8655], ["Nd", 0.2795, 0.7215, 0.6529], ["O", 0.2688, 0.0888, 0.8388], ["Nd", 0.161, 0.9659, 0.666], ["O", 0.8542, 0.8072, 0.8453], ["O", 0.6026, 0.2067, 0.7053], ["O", 0.5161, 0.5144, 0.9649], ["O", 0.6533, 0.2324, 0.8952], ["O", 0.7326, 0.1464, 0.8237], ["O", 0.3763, 0.9253, 0.6826], ["O", 0.6411, 0.5118, 0.6829], ["O", 0.754, 0.4866, 0.8418], ["O", 0.9265, 0.8344, 0.6966], ["O", 0.9471, 0.43, 0.7946], ["Nd", 0.5619, 0.7055, 0.856], ["O", 0.9421, 0.3386, 0.6841], ["O", 0.6764, 0.3178, 0.6319], ["O", 0.3372, 0.6776, 0.9632], ["O", 0.6828, 0.634, 0.7479], ["Nd", 0.7824, 0.8769, 0.7325], ["Y", 0.9816, 0.1782, 0.661], ["Nd", 0.7768, 0.1332, 0.8727], ["O", 0.3658, 0.8939, 0.7892], ["Nd", 0.1502, 0.6393, 0.9295], ["O", 0.216, 0.9792, 0.7365], ["Y", 0.9914, 0.1605, 0.934], ["O", 0.5036, 0.0005, 0.963], ["O", 0.9598, 0.8077, 0.7701], ["Nd", 0.8124, 0.2248, 0.7288], ["O", 0.3202, 0.8777, 0.9122], ["Nd", 0.6089, 0.4146, 0.8812], ["O", 0.8498, 0.9877, 0.9027], ["Nd", 0.8157, 0.7654, 0.9266], ["O", 0.0415, 0.8564, 0.8997], ["O", 0.1767, 0.1644, 0.7858], ["Nd", 0.1855, 0.4533, 0.8693], ["O", 0.1695, 0.3319, 0.6312], ["Nd", 0.5165, 0.8521, 0.9305], ["O", 0.1914, 0.6827, 0.7456], ["Nd", 0.3168, 0.8555, 0.8623], ["Nd", 0.1908, 0.1911, 0.7349], ["O", 0.6632, 0.3456, 0.9652], ["O", 0.8343, 0.1781, 0.9629], ["O", 0.1641, 0.1738, 0.6848], ["O", 0.334, 0.6723, 0.841], ["Nd", 0.4575, 0.5831, 0.7607], ["Nd", 0.6076, 0.9559, 0.7913], ["Y", 0.6301, 0.4209, 0.725], ["Nd", 0.3745, 0.3878, 0.6666], ["O", 0.8275, 0.5479, 0.9082], ["O", 0.5573, 0.9028, 0.8757], ["Nd", 0.8625, 0.492, 0.6644], ["Nd", 0.1826, 0.952, 0.7935], ["O", 0.9835, 0.4975, 0.9643], ["O", 0.3344, 0.1842, 0.9633], ["O", 0.3091, 0.5591, 0.9104], ["O", 0.3288, 0.164, 0.6329], ["O", 0.8676, 0.4881, 0.7243], ["O", 0.9661, 0.3147, 0.9051], ["O", 0.6799, 0.8293, 0.9625], ["Y", 0.2253, 0.0029, 0.9333], ["O", 0.8217, 0.1577, 0.6295], ["O", 0.1645, 0.3349, 0.9639], ["O", 0.4045, 0.3866, 0.728], ["O", 0.1955, 0.1883, 0.9095], ["O", 0.6304, 0.1668, 0.7656], ["O", 0.0318, 0.5217, 0.6293], ["Y", 0.7998, 0.3441, 0.9331], ["O", 0.1635, 0.8312, 0.6282], ["Y", 0.3527, 0.3182, 0.8163], ["O", 0.8353, 0.0565, 0.765], ["Nd", 0.4158, 0.955, 0.7319], ["O", 0.101, 0.7576, 0.827], ["O", 0.4662, 0.9535, 0.6269], ["Nd", 0.733, 0.7378, 0.6597], ["O", 0.6185, 0.6308, 0.8995], ["O", 0.0044, 0.9889, 0.9622], ["O", 0.6486, 0.8368, 0.6287], ["Nd", 0.6154, 0.0992, 0.6617], ["Nd", 0.0563, 0.0322, 0.8664], ["O", 0.414, 0.4414, 0.8569], ["Y", 0.1257, 0.5095, 0.7119], ["O", 0.5614, 0.4128, 0.7933], ["Nd", 0.0067, 0.245, 0.7949], ["O", 0.7755, 0.0321, 0.6941], ["O", 0.509, 0.5283, 0.6296], ["O", 0.0921, 0.6774, 0.6851], ["O", 0.9888, 0.9903, 0.6322], ["O", 0.1485, 0.8207, 0.9636], ["Nd", 0.7746, 0.6678, 0.8011], ["O", 0.5441, 0.8221, 0.745], ["Y", 0.3479, 0.4058, 0.9351], ["Y", 0.0158, 0.7334, 0.729], ["O", 0.0304, 0.2201, 0.8463], ["O", 0.0675, 0.3213, 0.741], ["O", 0.2623, 0.4547, 0.7963]]}, "definitions": "The barrier for holes is the channel's valence edge less the insulator's, and that for electrons is the insulator's conduction edge less the channel's. By our own rule, the glass's valence edge passes over one filled level for every 20 anions, which in oxides usually puts it 0.2 to 0.7 eV under the highest, and with nitrogen can put it further. Its conduction edge passes over up to as many empty levels that are spread over fewer than ten atoms.", "notes_on_the_results": {"caveats": ["Half or more of this design's stacks partly crystallised, so its mean barriers aren't those of a wholly amorphous insulator."]}, "run_times": ["r²SCAN and HSE06 on the channel's crystal in our DFT code (8 atoms): 8 s on 16 vCPUs (Intel Xeon).", "melt, quench and vibrations of the glass with PET-MAD, 6 runs (100 atoms): 1,674 to 1,857 s each on 4 vCPUs (AMD EPYC).", "r²SCAN relaxation of the glass in our DFT code, 6 runs (100 atoms): 216 to 1,035 s each on 16 vCPUs (Intel Xeon).", "levels of the glass in our DFT code, once with HSE06 and twice with dielectric-dependent PBE0, 6 runs (100 atoms): 353 to 1,358 s each on 16 vCPUs (Intel Xeon).", "melt and quench of the insulator on the channel with PET-MAD, 10 runs (270 atoms): 1,074 to 1,555 s each on 16 vCPUs (AMD EPYC).", "r²SCAN relaxation of the stack in our DFT code, 10 runs (366 atoms): 333 to 855 s each on 16 vCPUs (Intel Xeon)."]}